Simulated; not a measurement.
{"material": "amorphous SiO₂/largely crystalline HfO₂ with an oxide layer of 75% Be and 25% Ti", "family": "dipole layers between amorphous silica and largely crystalline hafnia", "design": {"dopant": "Ti", "codopant": "Be", "share": 75}, "added_cations_1e14_per_cm2": {"Be": 5.44, "Ti": 1.81}, "method": "Learned potentials made this structure. NEP89 quenched the two films, and PET-MAD relaxed them, and then, with every mass set to 25 u, melted the middle of the stack at 5000 K, held it at 3200 K for 4.5 ps, cooled it to 1400 K in 9 ps and then to 100 K, and relaxed it. r²SCAN at 500 eV (PAW, Γ point, dipole correction) then relaxed it for up to 12 steps, towards 0.12 eV/Å. Atoms tagged 0 stayed where the potentials put them, and those tagged 2 moved as one body. The undoped stacks' and crystalline oxides' values were calculated beforehand in the DFT code, with the same PAW files. A threshold shift is the vacuum step of a blank, which is the same stack with a layer of HfO₂, less this stack's.", "check_against_measurements": "This method missed its check: for six elements, differences between mean shifts were 0.32 V off, where 0.25 was allowed and predicting no change gives 0.44. That supports a large change's direction, and not its size. The other quantities are unchecked. No measured shift was compared for Be. Measured with Ti alone, in other stacks: about +0.25 V for 1 nm of its oxide (Maeng et al., Applied Physics Letters 96, 082905, 2010).", "limits": "There is no silicon channel, gate metal or fixed charge, and the layer was put at the interface by hand. The potentials have no explicit long-range electrostatics. PET-MAD's energies favour large dipoles more than r²SCAN's do, so it probably exaggerates differences between layers. The slab's free faces can set its gap. The melt's height is fixed by an assumed volume for each oxide, which the added thickness mostly repeats.", "note": "This is one small glass. Its step scatters from glass to glass by 0.6 to 1.2 V, depending on the layer, so only the mean of many is a prediction. A state's shares are as the DFT code divides it among the atoms, and another division would give other shares.", "zero_of_the_shifts": "The blank only adds HfO₂ to HfO₂, which should shift nothing, yet its vacuum step lies 0.26 ± 0.05 V from that of the stack with no layer, for an unknown cause. So the zero of these shifts is unsure by about that much, and those from the blank were mostly more negative than the measured ones.", "threshold_shift_of_all_cells_V": {"mean": 0.125, "standard_error": 0.074, "cells": 128, "mean_from_the_stack_with_no_layer": 0.389}, "r2SCAN": {"vacuum_step_hafnia_less_silica_eV": -1.339, "slab_gap_eV": 3.036, "highest_filled_state_shares": {"O": 0.94, "Si": 0.0, "Hf": 0.05, "Be": 0.01, "Ti": 0.0}, "lowest_empty_state_shares": {"O": 0.23, "Si": 0.01, "Hf": 0.04, "Be": 0.0, "Ti": 0.72}, "threshold_shift_V": 0.792, "largest_force_left_eV_per_angstrom": 0.041, "dopants": {"Be": {"effective_coordination_number": 3.04, "oxygen_bond_angstrom": 1.571, "share_of_its_oxygens_on_Si": 0.41, "share_of_its_oxygens_on_Hf": 0.76}, "Ti": {"effective_coordination_number": 4.36, "oxygen_bond_angstrom": 1.881, "share_of_its_oxygens_on_Si": 0.2, "share_of_its_oxygens_on_Hf": 0.9}}, "Si_O_Si_bridges": 40, "oxygens_on_one_Si": 16, "O_O_bonds": 0}, "structure_from_the_learned_potentials": {"cell_angstrom": [10.5, 10.5, 28.0], "elements": "O O Si Si O O O O O Si O O O Si Si Si O O Si O Si O O Si O Si O Si O O O O O O O Si Si O Si O Si Si Si O O O Si Si O Si O O O O Si O O Si O O O O O O Si O O O O O Si O Hf O O O O Hf Hf Hf O O O O O Hf O Hf O Hf O O O O Hf Hf O O Hf O O O Hf Hf Hf O O O O Hf O O Hf O O Hf Hf O O O O O O O O Hf O Hf O O O O Hf O O O Hf Hf O Hf O O Hf O O O O O O Be Ti Be O O Be O Be Be O Be O Ti", "tags": "010111000101001111101011001110110110000000100001010000011011101101010011221212221111212121112222121211121222112221121122122111121112122122211212111111111111111111", "positions_angstrom": [[4.548, 9.423, 6.438], [9.828, 3.438, 9.532], [1.286, 8.733, 9.047], [0.66, 2.591, 9.915], [3.219, 5.714, 11.003], [3.341, 0.547, 10.506], [8.358, 1.677, 8.608], [8.595, 7.397, 7.901], [8.01, 4.345, 7.713], [4.627, 6.184, 10.386], [7.079, 8.586, 5.948], [0.813, 1.465, 11.088], [4.397, 6.359, 8.825], [4.321, 5.8, 7.328], [5.679, 7.421, 12.615], [2.536, 0.873, 14.002], [7.132, 6.786, 12.313], [10.434, 6.594, 16.41], [8.161, 3.628, 18.001], [0.946, 1.65, 8.59], [9.303, 7.382, 9.446], [2.76, 8.645, 8.359], [5.884, 1.232, 9.833], [4.132, 3.084, 12.577], [8.089, 6.135, 5.722], [7.242, 4.876, 6.369], [3.904, 7.543, 18.965], [4.317, 1.679, 9.903], [3.886, 1.71, 13.489], [6.336, 0.711, 5.466], [4.884, 7.583, 11.231], [8.568, 6.068, 10.114], [6.229, 2.314, 7.505], [9.466, 3.759, 18.971], [6.592, 8.913, 16.427], [0.662, 1.818, 6.979], [0.393, 9.435, 6.372], [3.767, 2.085, 8.44], [6.037, 2.273, 5.908], [2.039, 2.406, 6.403], [8.977, 3.139, 8.177], [6.831, 1.205, 8.506], [1.897, 0.245, 11.195], [0.237, 0.528, 6.073], [6.647, 10.227, 7.885], [4.456, 2.57, 5.767], [3.451, 2.866, 7.022], [8.363, 0.881, 13.883], [1.895, 8.942, 5.93], [2.049, 4.799, 11.63], [9.952, 2.892, 6.894], [6.951, 3.549, 5.396], [3.434, 4.455, 7.305], [9.718, 8.455, 5.779], [8.378, 7.651, 6.314], [4.248, 2.873, 10.989], [2.848, 4.046, 12.871], [3.227, 8.516, 6.785], [9.085, 2.288, 13.551], [0.855, 5.525, 12.415], [2.105, 10.425, 12.762], [3.613, 6.975, 6.458], [3.91, 3.742, 15.62], [5.982, 5.299, 10.592], [6.135, 9.835, 6.388], [9.033, 8.537, 10.557], [0.512, 7.299, 9.223], [9.74, 7.785, 13.202], [0.296, 9.447, 7.985], [5.799, 5.492, 6.762], [7.496, 5.57, 11.227], [1.352, 9.425, 10.484], [1.587, 0.141, 21.074], [5.422, 8.895, 20.595], [6.564, 6.874, 18.765], [0.218, 0.144, 22.547], [0.735, 3.896, 16.565], [9.424, 1.89, 22.174], [1.586, 7.141, 21.073], [9.424, 8.889, 22.177], [3.342, 1.865, 17.39], [9.304, 0.219, 18.669], [8.724, 2.294, 17.178], [6.788, 3.385, 18.792], [5.467, 7.144, 22.553], [5.593, 2.599, 14.998], [8.279, 0.14, 22.603], [4.729, 5.937, 18.517], [2.699, 1.891, 20.79], [0.219, 5.452, 18.278], [1.312, 0.089, 18.976], [6.065, 1.429, 16.68], [0.219, 7.143, 22.548], [8.278, 3.641, 22.601], [4.171, 8.889, 22.178], [6.835, 7.141, 21.079], [4.877, 6.662, 13.843], [0.172, 5.396, 20.59], [10.375, 2.471, 15.435], [7.947, 1.891, 20.791], [8.346, 5.003, 17.122], [6.673, 0.327, 18.916], [7.809, 0.156, 17.238], [1.586, 3.641, 21.073], [3.608, 5.671, 15.245], [8.278, 7.14, 22.604], [5.467, 0.142, 22.552], [7.948, 5.392, 20.79], [1.246, 7.072, 18.969], [5.137, 1.694, 18.47], [7.949, 8.89, 20.791], [5.467, 3.642, 22.553], [4.171, 5.39, 22.179], [9.289, 4.65, 14.463], [1.503, 3.628, 18.917], [4.172, 1.889, 22.18], [7.994, 7.118, 17.414], [0.767, 1.249, 16.807], [0.172, 8.895, 20.591], [5.421, 5.395, 20.596], [2.872, 5.537, 17.198], [0.218, 3.642, 22.546], [3.026, 3.642, 22.601], [8.915, 8.878, 17.202], [1.395, 8.776, 16.956], [2.479, 0.008, 17.224], [4.088, 10.266, 18.515], [6.836, 0.14, 21.08], [6.695, 0.968, 13.926], [8.308, 10.085, 12.835], [6.971, 3.81, 15.386], [3.027, 0.14, 22.602], [0.025, 6.295, 14.055], [0.172, 1.896, 20.588], [2.7, 8.891, 20.787], [9.334, 6.946, 18.833], [9.423, 5.39, 22.175], [6.835, 3.641, 21.079], [5.42, 1.896, 20.595], [10.426, 1.84, 18.558], [5.028, 6.575, 16.416], [3.026, 7.14, 22.6], [0.004, 8.765, 18.514], [2.699, 5.391, 20.789], [2.993, 0.021, 15.273], [1.345, 1.931, 14.289], [5.961, 8.792, 13.487], [1.638, 3.781, 10.435], [1.92, 6.765, 14.906], [9.107, 8.686, 12.101], [2.761, 3.639, 17.475], [4.36, 8.946, 19.322], [4.26, 3.826, 18.545], [5.45, 3.638, 13.242], [1.242, 7.419, 16.227], [8.94, 0.586, 15.359], [8.694, 3.79, 13.234], [7.994, 4.958, 15.462], [8.084, 4.33, 12.009], [6.76, 10.058, 13.213], [7.528, 6.609, 15.377], [6.075, 7.671, 15.283]]}, "structure_after_r2SCAN": {"cell_angstrom": [10.5, 10.5, 28.0], "elements": "O O Si Si O O O O O Si O O O Si Si Si O O Si O Si O O Si O Si O Si O O O O O O O Si Si O Si O Si Si Si O O O Si Si O Si O O O O Si O O Si O O O O O O Si O O O O O Si O Hf O O O O Hf Hf Hf O O O O O Hf O Hf O Hf O O O O Hf Hf O O Hf O O O Hf Hf Hf O O O O Hf O O Hf O O Hf Hf O O O O O O O O Hf O Hf O O O O Hf O O O Hf Hf O Hf O O Hf O O O O O O Be Ti Be O O Be O Be Be O Be O Ti", "tags": "010111000101001111101011001110110110000000100001010000011011101101010011221212221111212121112222121211121222112221121122122111121112122122211212111111111111111111", "positions_angstrom": [[4.548, 9.423, 6.438], [9.856, 3.434, 9.524], [1.286, 8.733, 9.047], [0.696, 2.601, 9.911], [3.317, 5.77, 11.004], [3.372, 0.589, 10.49], [8.358, 1.677, 8.608], [8.595, 7.397, 7.901], [8.01, 4.345, 7.713], [4.72, 6.215, 10.363], [7.079, 8.586, 5.948], [0.85, 1.471, 11.085], [4.397, 6.359, 8.825], [4.321, 5.8, 7.328], [5.874, 7.521, 12.474], [2.814, 0.889, 13.861], [7.3, 6.83, 12.196], [10.745, 6.676, 16.221], [8.558, 3.656, 17.806], [0.946, 1.65, 8.59], [9.327, 7.369, 9.414], [2.76, 8.645, 8.359], [5.904, 1.226, 9.837], [4.313, 3.145, 12.479], [8.089, 6.135, 5.722], [7.242, 4.876, 6.369], [4.333, 7.547, 18.772], [4.349, 1.707, 9.883], [4.14, 1.708, 13.283], [6.336, 0.711, 5.466], [5.03, 7.651, 11.118], [8.652, 6.022, 10.044], [6.229, 2.314, 7.505], [9.856, 3.791, 18.78], [6.947, 8.908, 16.236], [0.662, 1.818, 6.979], [0.393, 9.435, 6.372], [3.767, 2.085, 8.44], [6.037, 2.273, 5.908], [2.039, 2.406, 6.403], [8.977, 3.139, 8.177], [6.831, 1.205, 8.506], [1.94, 0.256, 11.17], [0.237, 0.528, 6.073], [6.647, 10.227, 7.885], [4.456, 2.57, 5.767], [3.451, 2.866, 7.022], [8.679, 0.933, 13.693], [1.895, 8.942, 5.93], [2.178, 4.796, 11.586], [9.952, 2.892, 6.894], [6.951, 3.549, 5.396], [3.434, 4.455, 7.305], [9.718, 8.455, 5.779], [8.378, 7.651, 6.314], [4.333, 2.968, 10.886], [3.03, 4.095, 12.833], [3.227, 8.516, 6.785], [9.409, 2.337, 13.371], [0.971, 5.506, 12.339], [2.23, 10.406, 12.714], [3.613, 6.975, 6.458], [4.223, 3.748, 15.459], [6.065, 5.315, 10.558], [6.135, 9.835, 6.388], [9.056, 8.535, 10.496], [0.512, 7.299, 9.223], [9.957, 7.849, 13.102], [0.296, 9.447, 7.985], [5.799, 5.492, 6.762], [7.593, 5.557, 11.172], [1.367, 9.439, 10.476], [2.016, 0.157, 20.856], [5.851, 8.911, 20.377], [6.982, 6.879, 18.534], [0.648, 0.161, 22.329], [1.041, 3.962, 16.387], [9.853, 1.907, 21.956], [2.015, 7.157, 20.855], [9.853, 8.905, 21.959], [3.751, 1.873, 17.212], [9.704, 0.249, 18.457], [9.115, 2.326, 16.975], [7.191, 3.397, 18.598], [5.896, 7.16, 22.335], [5.914, 2.62, 14.824], [8.708, 0.157, 22.384], [5.155, 5.954, 18.306], [3.128, 1.907, 20.572], [0.633, 5.466, 18.095], [1.711, 0.122, 18.768], [6.451, 1.45, 16.486], [0.649, 7.16, 22.329], [8.708, 3.658, 22.383], [4.6, 8.906, 21.96], [7.265, 7.157, 20.861], [5.103, 6.753, 13.703], [0.601, 5.413, 20.372], [10.698, 2.546, 15.259], [8.376, 1.907, 20.572], [8.696, 5.017, 16.919], [7.074, 0.333, 18.71], [8.206, 0.177, 17.038], [2.016, 3.657, 20.855], [3.891, 5.68, 15.048], [8.707, 7.156, 22.386], [5.896, 0.159, 22.333], [8.377, 5.408, 20.572], [1.662, 7.093, 18.744], [5.541, 1.693, 18.272], [8.379, 8.906, 20.573], [5.897, 3.659, 22.335], [4.6, 5.406, 21.961], [9.584, 4.668, 14.322], [1.9, 3.632, 18.712], [4.601, 1.906, 21.962], [8.417, 7.142, 17.183], [1.157, 1.304, 16.605], [0.601, 8.911, 20.372], [5.85, 5.412, 20.378], [3.21, 5.551, 17.004], [0.648, 3.658, 22.327], [3.455, 3.658, 22.383], [9.301, 8.913, 16.999], [1.768, 8.811, 16.748], [2.866, 0.034, 17.044], [4.496, 10.262, 18.308], [7.265, 0.156, 20.861], [7.007, 1.05, 13.736], [8.579, 10.134, 12.666], [7.28, 3.832, 15.195], [3.456, 0.157, 22.384], [0.249, 6.373, 13.969], [0.601, 1.912, 20.37], [3.129, 8.907, 20.569], [9.736, 6.97, 18.626], [9.852, 5.407, 21.957], [7.264, 3.658, 20.861], [5.849, 1.912, 20.377], [10.827, 1.875, 18.351], [5.37, 6.547, 16.208], [3.455, 7.157, 22.382], [0.39, 8.785, 18.306], [3.128, 5.407, 20.57], [3.36, 0.049, 15.099], [1.678, 2.0, 14.139], [6.224, 8.88, 13.328], [1.718, 3.767, 10.414], [2.219, 6.786, 14.717], [9.285, 8.719, 12.006], [3.18, 3.654, 17.284], [4.807, 8.951, 19.104], [4.664, 3.849, 18.341], [5.634, 3.72, 13.116], [1.58, 7.471, 16.014], [9.264, 0.614, 15.158], [8.959, 3.828, 13.106], [8.299, 4.974, 15.294], [8.181, 4.322, 11.959], [7.033, 10.133, 13.048], [7.864, 6.612, 15.181], [6.398, 7.674, 15.112]]}, "run_times": ["melt and quench of 2 cells with the learned potential PET-MAD, 64 runs (162 atoms): 3,351 to 7,059 s each on 4 vCPUs (AMD EPYC).", "r²SCAN relaxation, 128 runs (162 atoms): 124 to 1,234 s each on 16 vCPUs (AMD EPYC, Intel Xeon).", "HSE06 single point, 4 runs (162 atoms): 381 to 1,154 s each on 16 vCPUs (AMD EPYC, Intel Xeon)."]}